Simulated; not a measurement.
{"material": "amorphous SiO₂/largely crystalline HfO₂ with an oxide layer of 75% Ti and 25% Pr", "family": "dipole layers between amorphous silica and largely crystalline hafnia", "design": {"dopant": "Ti", "codopant": "Pr", "share": 25}, "added_cations_1e14_per_cm2": {"Pr": 1.81, "Ti": 5.44}, "method": "Learned potentials made this structure. NEP89 quenched the two films, and PET-MAD relaxed them, and then, with every mass set to 25 u, melted the middle of the stack at 5000 K, held it at 3200 K for 4.5 ps, cooled it to 1400 K in 9 ps and then to 100 K, and relaxed it. r²SCAN in our DFT code at 500 eV (PAW, Γ point, dipole correction) then relaxed it for up to 12 steps, towards 0.12 eV/Å. Atoms tagged 0 stayed where the potentials put them, and those tagged 2 moved as one body. The undoped stacks' and crystalline oxides' values were calculated beforehand in our DFT code, with the same PAW files. A threshold shift is the vacuum step of a blank, which is the same stack with a layer of HfO₂, less this stack's. The learned potential is poor for open 4f shells, so it melted La in place of Pr, and only the DFT relaxation tells the two apart. There Pr is trivalent, with its 4f electrons held in the core, so their levels are left out of the gap.", "check_against_measurements": "This method missed its check: for six elements, differences between mean shifts were 0.32 V off, where 0.25 was allowed and predicting no change gives 0.44. That supports a large change's direction, and not its size. The other quantities are unchecked. No measured shift was compared for Pr. Measured with Ti alone, in other stacks: about +0.25 V for 1 nm of its oxide (Maeng et al., Applied Physics Letters 96, 082905, 2010).", "limits": "There is no silicon channel, gate metal or fixed charge, and the layer was put at the interface by hand. The potentials have no explicit long-range electrostatics. PET-MAD's energies favour large dipoles more than r²SCAN's do, so it probably exaggerates differences between layers. The slab's free faces can set its gap. The melt's height is fixed by an assumed volume for each oxide, which the added thickness mostly repeats.", "note": "This is one small glass. Its step scatters from glass to glass by 0.6 to 1.2 V, depending on the layer, so only the mean of many is a prediction. A state's shares are as our DFT code divides it among the atoms, and another division would give other shares.", "caution": "Some of these results are doubtful; see the notes after them.", "zero_of_the_shifts": "The blank only adds HfO₂ to HfO₂, which should shift nothing, yet its vacuum step lies 0.26 ± 0.05 V from that of the stack with no layer, for an unknown cause. So the zero of these shifts is unsure by about that much, and those from the blank were mostly more negative than the measured ones. This layer's mean shift is negative from the blank and positive from the stack with no layer, so the calculation doesn't show which way it moves a threshold.", "threshold_shift_of_all_cells_V": {"mean": -0.144, "standard_error": 0.068, "cells": 127, "mean_from_the_stack_with_no_layer": 0.122}, "r2SCAN": {"vacuum_step_hafnia_less_silica_eV": -1.132, "slab_gap_eV": 3.163, "highest_filled_state_shares": {"O": 0.95, "Si": 0.0, "Hf": 0.05, "Ti": 0.0, "Pr": 0.0}, "lowest_empty_state_shares": {"O": 0.18, "Si": 0.0, "Hf": 0.0, "Ti": 0.8, "Pr": 0.01}, "threshold_shift_V": 0.398, "largest_force_left_eV_per_angstrom": 0.113, "dopants": {"Pr": {"effective_coordination_number": 5.83, "oxygen_bond_angstrom": 2.447, "share_of_its_oxygens_on_Si": 0.46, "share_of_its_oxygens_on_Hf": 0.54}, "Ti": {"effective_coordination_number": 4.07, "oxygen_bond_angstrom": 1.846, "share_of_its_oxygens_on_Si": 0.43, "share_of_its_oxygens_on_Hf": 0.38}}, "Si_O_Si_bridges": 42, "oxygens_on_one_Si": 12, "O_O_bonds": 0}, "structure_from_the_learned_potentials": {"cell_angstrom": [10.5, 10.5, 29.0], "elements": "O O Si O O O O O O O Si O O O Si Si O O Si Si O O Si Si O O Si O Si Si O Si Si Si Si Si O Si Si O Si O Si O O O O O Si O O O O O O Si O O O O O O O Si O O Si O O O O O O Hf Hf Hf O O O Hf O O O O O Hf O O O Hf Hf Hf O O O Hf O O O O O Hf O O O O O O O Hf O O O O Hf O Hf O O Hf Hf O O O Hf O O O O O Hf O Hf Hf Hf Hf O Hf O O O Hf O Hf Ti O O O O O O Ti O O O Pr Ti O O Ti O Ti Pr Ti O O O", "tags": "10100010110100101111011010000011100011111111101011110000100000100001011122112221211122111112122221211212212122121111121221112222222111121112222111111111111111111111111", "positions_angstrom": [[8.351, 8.767, 10.126], [10.096, 2.97, 6.181], [1.363, 10.078, 11.367], [10.276, 7.886, 8.304], [8.275, 9.634, 7.661], [0.673, 5.413, 7.423], [5.899, 4.506, 11.447], [6.567, 9.819, 5.516], [1.122, 6.508, 9.933], [0.132, 9.363, 12.102], [7.968, 6.648, 6.53], [2.713, 5.438, 14.767], [10.433, 0.871, 7.726], [6.603, 4.826, 8.522], [5.939, 8.675, 13.139], [10.237, 1.318, 6.171], [0.883, 3.867, 15.706], [8.636, 0.451, 13.028], [6.45, 4.034, 12.949], [0.278, 6.065, 11.253], [8.426, 7.992, 5.674], [3.44, 2.655, 11.306], [2.413, 3.854, 15.027], [3.906, 7.888, 8.08], [2.112, 5.559, 17.893], [9.047, 0.356, 5.547], [1.273, 0.52, 8.557], [5.052, 3.951, 6.7], [8.095, 9.594, 6.048], [8.754, 8.41, 8.613], [7.457, 5.063, 13.795], [4.035, 9.389, 10.808], [3.404, 1.876, 9.899], [2.573, 0.771, 6.017], [4.541, 2.48, 7.151], [5.128, 10.182, 6.181], [3.909, 0.357, 10.16], [8.816, 2.022, 12.65], [7.937, 7.576, 11.163], [7.382, 8.125, 12.576], [6.769, 5.079, 10.166], [5.258, 9.329, 11.834], [2.863, 1.927, 12.663], [2.249, 3.055, 13.649], [9.298, 6.737, 11.335], [2.347, 10.496, 7.452], [7.336, 2.664, 12.725], [4.578, 6.407, 7.931], [9.531, 3.623, 10.241], [8.171, 4.402, 10.505], [6.794, 6.671, 10.477], [9.43, 2.238, 11.13], [7.896, 7.128, 8.099], [5.435, 1.147, 6.863], [3.135, 2.264, 6.355], [9.962, 4.317, 7.143], [5.255, 3.647, 13.943], [4.354, 2.448, 8.758], [2.32, 7.533, 7.841], [6.473, 6.124, 6.173], [8.878, 5.3, 6.42], [1.109, 0.936, 5.336], [4.185, 8.354, 9.594], [0.96, 6.769, 8.317], [9.624, 3.639, 8.59], [4.681, 8.892, 7.066], [5.628, 5.337, 7.324], [1.901, 1.854, 9.258], [3.78, 10.468, 5.257], [0.856, 6.557, 12.704], [0.179, 4.461, 11.034], [0.979, 10.04, 9.789], [5.766, 5.578, 21.732], [7.021, 2.076, 23.314], [8.584, 3.764, 18.363], [6.051, 2.042, 19.628], [8.49, 5.58, 21.919], [5.767, 2.077, 21.732], [5.729, 0.327, 23.688], [3.5, 7.243, 18.366], [5.728, 7.333, 23.688], [1.886, 0.258, 19.861], [4.616, 3.746, 20.036], [9.841, 8.973, 17.999], [0.474, 3.829, 23.68], [9.606, 7.328, 22.207], [4.506, 9.066, 18.278], [9.844, 7.336, 20.03], [7.164, 3.803, 19.88], [3.403, 0.366, 18.437], [8.519, 0.25, 18.188], [7.023, 9.075, 23.314], [0.709, 0.94, 15.672], [3.242, 2.079, 21.928], [5.77, 9.073, 21.73], [9.604, 3.828, 22.206], [0.475, 0.328, 23.681], [4.654, 7.273, 20.098], [8.491, 9.077, 21.92], [1.906, 3.858, 19.781], [4.744, 2.02, 18.056], [4.354, 7.331, 22.218], [9.835, 0.356, 19.896], [8.171, 7.326, 23.737], [2.916, 3.828, 23.74], [7.143, 7.271, 19.775], [5.728, 3.831, 23.689], [10.006, 5.618, 18.086], [8.169, 3.828, 23.732], [1.766, 9.077, 23.313], [3.473, 3.366, 16.142], [0.474, 7.328, 23.681], [1.876, 9.379, 17.709], [8.746, 6.692, 16.121], [6.032, 5.51, 19.627], [7.156, 0.26, 19.768], [0.758, 2.062, 19.554], [0.517, 5.572, 21.724], [5.833, 5.82, 15.807], [1.768, 5.576, 23.312], [7.023, 5.578, 23.313], [1.883, 7.418, 19.613], [4.647, 0.376, 20.095], [4.6, 5.518, 18.211], [9.604, 0.329, 22.208], [3.239, 9.081, 21.928], [2.915, 0.329, 23.743], [3.24, 5.58, 21.926], [0.514, 2.076, 21.726], [8.171, 0.327, 23.735], [4.355, 0.329, 22.219], [7.451, 2.056, 18.083], [8.548, 7.308, 18.285], [0.664, 9.11, 19.543], [6.023, 9.041, 19.612], [4.356, 3.831, 22.216], [9.885, 3.794, 20.008], [3.379, 3.744, 18.309], [6.409, 9.735, 14.309], [0.516, 9.074, 21.726], [8.487, 2.077, 21.919], [1.768, 2.078, 23.312], [2.914, 7.328, 23.741], [0.798, 5.582, 19.62], [8.275, 9.982, 14.5], [1.563, 8.63, 14.769], [8.476, 0.505, 15.978], [7.349, 9.026, 17.96], [8.61, 3.791, 16.204], [3.488, 7.4, 16.328], [3.903, 1.048, 13.488], [10.084, 2.449, 15.702], [3.458, 0.295, 16.248], [9.424, 8.535, 14.41], [2.644, 9.1, 11.601], [5.13, 1.722, 15.224], [1.859, 10.063, 15.974], [9.696, 2.563, 13.932], [2.197, 2.036, 18.137], [4.335, 6.452, 15.083], [1.627, 1.004, 12.072], [0.393, 8.22, 13.43], [0.772, 6.303, 16.131], [7.623, 5.366, 15.64], [9.985, 2.149, 17.863], [4.959, 7.552, 13.756], [7.407, 5.467, 17.977]]}, "structure_after_r2SCAN": {"cell_angstrom": [10.5, 10.5, 29.0], "elements": "O O Si O O O O O O O Si O O O Si Si O O Si Si O O Si Si O O Si O Si Si O Si Si Si Si Si O Si Si O Si O Si O O O O O Si O O O O O O Si O O O O O O O Si O O Si O O O O O O Hf Hf Hf O O O Hf O O O O O Hf O O O Hf Hf Hf O O O Hf O O O O O Hf O O O O O O O Hf O O O O Hf O Hf O O Hf Hf O O O Hf O O O O O Hf O Hf Hf Hf Hf O Hf O O O Hf O Hf Ti O O O O O O Ti O O O Pr Ti O O Ti O Ti Pr Ti O O O", "tags": "10100010110100101111011010000011100011111111101011110000100000100001011122112221211122111112122221211212212122121111121221112222222111121112222111111111111111111111111", "positions_angstrom": [[8.351, 8.71, 10.139], [10.096, 2.97, 6.181], [1.351, 9.949, 11.278], [10.276, 7.886, 8.304], [8.275, 9.634, 7.661], [0.673, 5.413, 7.423], [5.828, 4.37, 11.332], [6.567, 9.819, 5.516], [1.077, 6.43, 9.922], [0.117, 9.228, 11.985], [7.968, 6.648, 6.53], [2.715, 5.162, 14.535], [10.433, 0.871, 7.726], [6.603, 4.826, 8.522], [5.846, 8.601, 13.037], [10.237, 1.318, 6.171], [0.838, 3.645, 15.498], [8.503, 0.215, 12.74], [6.406, 3.843, 12.796], [0.263, 5.921, 11.233], [8.426, 7.992, 5.674], [3.45, 2.59, 11.259], [2.359, 3.605, 14.828], [3.906, 7.888, 8.08], [2.152, 5.183, 17.579], [9.047, 0.356, 5.547], [1.273, 0.52, 8.557], [5.052, 3.951, 6.7], [8.095, 9.594, 6.048], [8.754, 8.41, 8.613], [7.496, 4.849, 13.534], [4.032, 9.369, 10.758], [3.389, 1.843, 9.852], [2.573, 0.771, 6.017], [4.541, 2.48, 7.151], [5.128, 10.182, 6.181], [3.857, 0.307, 10.065], [8.694, 1.797, 12.436], [7.944, 7.514, 11.168], [7.341, 8.073, 12.573], [6.753, 5.024, 10.152], [5.295, 9.353, 11.731], [2.819, 1.773, 12.527], [2.12, 2.864, 13.453], [9.322, 6.702, 11.411], [2.347, 10.496, 7.452], [7.201, 2.42, 12.556], [4.578, 6.407, 7.931], [9.483, 3.54, 10.205], [8.162, 4.37, 10.512], [6.796, 6.604, 10.511], [9.317, 2.093, 10.942], [7.896, 7.128, 8.099], [5.435, 1.147, 6.863], [3.135, 2.264, 6.355], [9.962, 4.317, 7.143], [5.249, 3.544, 13.863], [4.354, 2.448, 8.758], [2.32, 7.533, 7.841], [6.473, 6.124, 6.173], [8.878, 5.3, 6.42], [1.109, 0.936, 5.336], [4.219, 8.307, 9.585], [0.96, 6.769, 8.317], [9.624, 3.639, 8.59], [4.681, 8.892, 7.066], [5.628, 5.337, 7.324], [1.876, 1.859, 9.241], [3.78, 10.468, 5.257], [0.881, 6.326, 12.687], [0.142, 4.328, 11.023], [0.991, 9.952, 9.705], [5.793, 5.197, 21.353], [7.048, 1.695, 22.934], [8.601, 3.421, 18.006], [6.078, 1.681, 19.256], [8.516, 5.199, 21.54], [5.794, 1.696, 21.352], [5.756, -0.054, 23.309], [3.538, 6.84, 18.019], [5.754, 6.952, 23.309], [1.917, -0.103, 19.55], [4.647, 3.368, 19.672], [9.854, 8.61, 17.634], [0.501, 3.448, 23.301], [9.632, 6.947, 21.827], [4.494, 8.685, 17.939], [9.869, 6.969, 19.661], [7.189, 3.452, 19.512], [3.418, 0.004, 18.098], [8.534, -0.104, 17.836], [7.05, 8.694, 22.934], [0.764, 0.723, 15.313], [3.268, 1.698, 21.549], [5.796, 8.692, 21.351], [9.631, 3.447, 21.826], [0.502, -0.053, 23.302], [4.689, 6.881, 19.729], [8.518, 8.696, 21.541], [1.918, 3.494, 19.452], [4.775, 1.657, 17.677], [4.38, 6.95, 21.839], [9.856, 0.001, 19.514], [8.198, 6.945, 23.357], [2.943, 3.447, 23.361], [7.167, 6.918, 19.397], [5.755, 3.45, 23.31], [10.019, 5.265, 17.73], [8.195, 3.447, 23.353], [1.793, 8.696, 22.934], [3.437, 3.04, 15.875], [0.501, 6.947, 23.302], [1.824, 9.172, 17.35], [8.829, 6.375, 15.784], [6.061, 5.152, 19.254], [7.185, -0.107, 19.405], [0.779, 1.704, 19.201], [0.544, 5.191, 21.345], [5.901, 5.82, 15.51], [1.794, 5.195, 22.933], [7.05, 5.197, 22.934], [1.893, 7.086, 19.193], [4.689, 0.011, 19.723], [4.644, 5.128, 17.826], [9.631, -0.052, 21.828], [3.266, 8.7, 21.548], [2.942, -0.052, 23.364], [3.267, 5.199, 21.547], [0.541, 1.695, 21.347], [8.197, -0.054, 23.356], [4.382, -0.052, 21.84], [7.469, 1.699, 17.728], [8.585, 6.964, 17.932], [0.688, 8.774, 19.176], [6.043, 8.681, 19.23], [4.382, 3.45, 21.837], [9.907, 3.433, 19.643], [3.379, 3.386, 17.991], [6.281, 9.642, 14.233], [0.543, 8.692, 21.346], [8.514, 1.696, 21.54], [1.795, 1.697, 22.933], [2.94, 6.947, 23.362], [0.808, 5.219, 19.25], [8.194, 9.76, 14.233], [1.522, 8.34, 14.549], [8.526, 0.309, 15.65], [7.36, 8.684, 17.572], [8.568, 3.465, 15.882], [3.407, 7.099, 16.016], [3.854, 0.874, 13.318], [10.068, 2.166, 15.42], [3.524, -0.03, 15.939], [9.367, 8.358, 14.266], [2.656, 9.02, 11.547], [5.149, 1.483, 15.044], [1.888, 9.841, 15.639], [9.634, 2.312, 13.661], [2.221, 1.669, 17.814], [4.341, 6.207, 14.774], [1.578, 0.896, 11.913], [0.301, 8.016, 13.26], [0.853, 6.069, 15.816], [7.638, 5.113, 15.376], [10.004, 1.828, 17.504], [4.838, 7.443, 13.498], [7.419, 5.125, 17.598]]}, "notes_on_the_results": {"known_limit": "Where our DFT code holds a lanthanide's 4f shell in the core, it uses pslibrary's PAW files with an added f projector. That projector was set by agreement with VASP, so a repeat in VASP isn't wholly independent. "}, "run_times": ["melt and quench of 2 cells with the learned potential PET-MAD, 64 runs (167 atoms): 2,218 to 6,392 s each on 4 vCPUs (AMD EPYC, Intel Xeon).", "r²SCAN relaxation in our DFT code, 128 runs (167 atoms): 130 to 1,013 s each on 16 vCPUs (AMD EPYC, Intel Xeon).", "HSE06 single point in our DFT code, 4 runs (167 atoms): 500 to 757 s each on 16 vCPUs (AMD EPYC)."]}